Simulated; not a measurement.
{"formula": "BaB2S4", "space_group": "Cc", "property": "elastic stiffness", "method": {"name": "r²SCAN, from the stresses under strains of about 1% with the atoms relaxed, at 0 K", "program": "dft", "known_error": "In our tests of r²SCAN on semiconductors and insulators without moments, the bulk modulus was typically 6% from the measured one (167 crystals), and the shear modulus 4%, mostly too high (57)."}, "notes": ["The constants are the independent ones, in Voigt's notation, with x along a and y in the plane of a and b.", "The first three moduli are a polycrystal's, as Hill's means of Reuss's and Voigt's bounds, and they give the sound speeds and the Debye temperature. The hydrostatic bulk modulus is a single crystal's, in the limit of zero pressure. The minimum conductivity is Cahill's estimate of what vibrations alone would carry in the same solid fully disordered, at high temperature, and isn't the crystal's.", "An elastically stable crystal can still have unstable vibrations.", "The remaining notes are on the crystal's structure and ground state.", "The gap in r²SCAN is typically 20 to 30% too narrow, by our tests."], "values": {"bulk_modulus_GPa": 32.2, "shear_modulus_GPa": 17.5, "young_modulus_GPa": 44.4, "poisson_ratio": 0.27, "elastically_stable": true, "elastic_constants_GPa": {"C11": 45.8, "C12": 24.3, "C13": 27.7, "C22": 48.4, "C23": 23.1, "C33": 86.7, "C44": 23.6, "C55": 22.6, "C66": 17.9, "C15": -10.9, "C25": -3.4, "C35": -28.3, "C46": -3.1}, "density_g_per_cm3": 3.15, "hydrostatic_bulk_modulus_GPa": 27.5, "bulk_modulus_bounds_GPa": [27.5, 36.8], "shear_modulus_bounds_GPa": [15.1, 19.9], "universal_anisotropy_index": 1.9, "bulk_over_shear_modulus": 1.84, "young_moduli_along_x_y_z_GPa": [29.2, 32.6, 43.0], "linear_compressibilities_along_x_y_z_per_TPa": [15.6, 8.78, 12.0], "longitudinal_sound_speed_km_per_s": 4.2, "transverse_sound_speed_km_per_s": 2.36, "mean_sound_speed_km_per_s": 2.62, "debye_temperature_K": 280, "minimum_lattice_thermal_conductivity_W_per_m_K": 0.64}, "structure": {"cell": {"a": 6.742, "b": 15.815, "c": 6.06, "beta": 110.28}, "sites": [["Ba", "4a", 0, 0.154, 0], ["B", "4a", 0.0717, 0.481, 0.9011], ["B", "4a", 0.3121, 0.1331, 0.5867], ["S", "4a", 0.1201, 0.2154, 0.537], ["S", "4a", 0.2487, 0.4876, 0.7144], ["S", "4a", 0.3169, 0.0498, 0.7939], ["S", "4a", 0.4776, 0.1351, 0.4041]], "relaxed_in": "r²SCAN", "starting_structure": "a measured one from the Crystallography Open Database"}, "ground_state": {"method": "r²SCAN", "program": "dft", "energy_above_hull_meV_per_atom": 0, "magnetic_order": "none"}, "run_times": {"this_property": ["r²SCAN relaxation in a fixed cell for the elastic constants, 9 runs (14 atoms, 75 k-points): from 31 s (7 steps) to 94 s (8 steps) on 16 vCPUs, summing to 8.4 min."]}}